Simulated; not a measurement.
{"formula": "AgGaCr4Se8", "space_group": "F-43m", "property": "electric field gradients and quadrupole couplings", "method": {"name": "r²SCAN", "program": "dft", "known_error": "In our tests on 74 crystals, none a known magnet or with a U, 83 quadrupole couplings lay typically 10% from the measured ones, but small ones can be far off, and in four salts with nearly degenerate d orbitals Fe's Mössbauer splittings were mostly 1.6 to 3 times too large."}, "notes": ["The gradients are for atoms at rest. Vzz is the tensor's principal value of largest size. A coupling is the size of eQVzz/h, for the isotope's tabulated quadrupole moment Q (Stone, IAEA, INDC(NDS)-0833, 2021). A site's number counts its element's sites in the structure's order.", "The gradients are those of the magnetic state, whose order, uneven filling of the orbitals or slight distortion can give a site a gradient or an asymmetry that the structure's symmetry forbids. Where it makes a site's atoms differ, the largest is given. An NQR line leaves out the hyperfine field of that order, which would split it.", "The remaining notes are on the crystal's structure and ground state.", "r²SCAN can choose the wrong magnetic order, or give one to a crystal that really has none."], "caution": "The crystal's structure or ground state is in some doubt; see the notes after the results.", "values": {"sites": {"Ag": {"Vzz_1e21_V_per_m2": 0.0}, "Ga": {"Vzz_1e21_V_per_m2": 0.0}, "Cr": {"Vzz_1e21_V_per_m2": -0.94, "asymmetry": 0.0, "Vzz_axis": "along ⟨111⟩", "isotope": "53Cr", "quadrupole_coupling_size_MHz": 3.42, "highest_NQR_line_MHz": 1.71}, "Se1": {"Vzz_1e21_V_per_m2": 19.5, "asymmetry": 0.0}, "Se2": {"Vzz_1e21_V_per_m2": 1.83, "asymmetry": 0.0}}}, "structure": {"cell": {"a": 10.648}, "sites": [["Ag", "4a", 0, 0, 0], ["Ga", "4c", 0.25, 0.25, 0.25], ["Cr", "16e", 0.6287, 0.6287, 0.6287], ["Se", "16e", 0.3838, 0.3838, 0.3838], ["Se", "16e", 0.8616, 0.8616, 0.8616]], "relaxed_in": "r²SCAN", "starting_structure": "a guess, made by putting other elements into another crystal's structure, and relaxing or resizing it with learned potentials"}, "ground_state": {"method": "r²SCAN", "program": "dft", "energy_above_hull_meV_per_atom": 0, "magnetic_order": "ferromagnetic"}, "notes_on_the_results": {"notes": ["Among the atoms of Cr, Vzz lies along 4 different directions.", "By Löwdin's projections, Cr's d orbitals hold 4.72 electrons, and dxy + dx²−y² − (dxz + dyz)/2 − dz² is −0.03, with z along the axis of Vzz. These counts move charge from anions to cations, so they compare only between sites with like neighbours, and to about 0.03 electron. A positive imbalance makes Vzz more positive, but uneven p orbitals, which aren't counted, often outweigh it.", "The remaining notes are on the crystal's structure and ground state.", "The gap depends on the magnetic order: on the k-points of the final runs in r²SCAN, an order with opposed spins at +1.1 meV per Cr has a gap about 0.6 eV wider than the given order's.", "Calculated moments can open a gap as narrow as this crystal's in one that is really a metal, as r²SCAN's do in TaSe₂, though a real gap may also be wider."]}, "run_times": {"this_property": ["r²SCAN single point with electric field gradients (14 atoms, 128 k-points, spin-polarised): 48 s on 4 vCPUs (AMD EPYC).", "r²SCAN single point (14 atoms, 128 k-points, spin-polarised): 61 s on 4 vCPUs (AMD EPYC).", "Together these used 7.3 vCPU-minutes."]}}